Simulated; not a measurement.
{"formula": "CuAlO2", "space_group": "R-3m", "property": "relaxed structure and ground state", "method": {"name": "B3LYP", "program": "dft", "in_general": "The crystal is relaxed with density functional theory in a plane-wave PAW code, using B3LYP, a hybrid functional that was fitted to molecules, with a fifth of exact exchange, with spin. DFT starts from a learned potential's guess (PET-MAD or PET-OMat) where that lies near the starting structure, and from the starting structure too where the guess goes far. A few collinear magnetic orders are tried wherever a moment survives, and the relaxation keeps the starting symmetry unless such an order lowers it. All this is at 0 K, for perfectly ordered crystals, without zero-point energy, spin–orbit coupling, a Hubbard U or long-range dispersion forces. Here r²SCAN relaxes each crystal first and searches its magnetic orders. B3LYP then relaxes it again on a coarser k-mesh, and its energy is corrected to the usual mesh by the change that r²SCAN shows between the two. In HSE06, where we tested it, that leaves an error of about 2 meV per atom in an insulator, and up to 20 in a metal. Where both functionals give a crystal no moments and a gap of over 0.15 eV, and r²SCAN shows that the coarser mesh displaces its structure, that is corrected in the same way."}, "values": {"volume_Å3_per_atom": 10.21, "density_g_per_cm3": 4.98, "formation_energy_eV_per_atom": -2.382, "band_gap_eV": 3.82, "least_direct_gap_eV": 4.5, "magnetic_order": "none"}, "structure": {"cell": {"a": 2.882, "c": 17.031}, "sites": [["Cu", "3a", 0, 0, 0], ["Al", "3b", 0, 0, 0.5], ["O", "6c", 0, 0, 0.1102]], "relaxed_in": "B3LYP", "starting_structure": "a calculated one from the Materials Project", "before_relaxation": {"space_group": "R-3m", "cell": {"a": 2.842, "c": 16.943}, "sites": [["Cu", "3a", 0, 0, 0], ["Al", "3b", 0, 0, 0.5], ["O", "6c", 0, 0, 0.1099]]}}, "notes_on_the_results": {"notes": ["Relaxed CuAlO₂: space group R-3m, 4 atoms in the primitive cell, 10.21 Å³ per atom, 4.98 g/cm³", "Neighbours: Cu has 2 O at 1.88 Å (180° apart) and 6 Cu at 2.88 Å. Al has 6 O at 1.92 Å [AlO₆ octahedron, angles 83 to 97°]. O has 1 Cu at 1.88 Å and 3 Al at 1.92 Å. The shortest Al–Al distance is 2.88 Å and Cu–Al 3.29 Å.", "Formation energy: −2.382 eV per atom, from fcc Cu (space group Fm-3m), fcc Al (space group Fm-3m) and O₂ molecules.", "Magnetism: no moments.", "r²SCAN had relaxed the crystal to 9.90 Å³ per atom.", "Band gap (B3LYP): 3.82 eV, indirect, from a point near k = (0.25, 0.37, 1) to Γ. The least direct gap is 4.50 eV, at a point near k = (0.45, 0, 1.15). On this structure r²SCAN's gap is 2.14 eV, and its least direct gap is 2.89 eV. Here k is in the reciprocal axes of the conventional cell."]}, "run_times": {"this_calculation": ["r²SCAN single point, 4 runs (4 atoms): from 3 s (196 k-points) to 7 s (256 k-points, spin-polarised) on 4 vCPUs, summing to 19 s.", "r²SCAN relaxation (4 atoms, 256 k-points, 6 steps): 5 s on 4 vCPUs (Intel Xeon).", "B3LYP relaxation (4 atoms, 196 k-points, 5 steps): 15 s on 16 vCPUs (Intel Xeon).", "r²SCAN single point with band energies, 3 runs (4 atoms, 256 k-points): from 3 s (bands at 53 k-points) to 4 s (bands at 22 k-points) on 4 vCPUs (AMD EPYC), summing to 11 s.", "B3LYP single point with band energies (4 atoms, 256 k-points, bands at 2 k-points): 6 s on 16 vCPUs (AMD EPYC).", "Together these used 7.9 vCPU-minutes."]}}